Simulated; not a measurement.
{"material": "amorphous SiO₂/largely crystalline HfO₂ with an oxide layer of 50% La and 50% Pr", "family": "dipole layers between amorphous silica and largely crystalline hafnia", "design": {"dopant": "Pr", "codopant": "La", "share": 50}, "added_cations_1e14_per_cm2": {"La": 3.63, "Pr": 3.63}, "method": "Learned potentials made this structure. NEP89 quenched the two films, and PET-MAD relaxed them, and then, with every mass set to 25 u, melted the middle of the stack at 5000 K, held it at 3200 K for 4.5 ps, cooled it to 1400 K in 9 ps and then to 100 K, and relaxed it. r²SCAN in our DFT code at 500 eV (PAW, Γ point, dipole correction) then relaxed it for up to 12 steps, towards 0.12 eV/Å. Atoms tagged 0 stayed where the potentials put them, and those tagged 2 moved as one body. The undoped stacks' and crystalline oxides' values were calculated beforehand in our DFT code, with the same PAW files. A threshold shift is the vacuum step of a blank, which is the same stack with a layer of HfO₂, less this stack's. The learned potential is poor for open 4f shells, so it melted La in place of Pr, and only the DFT relaxation tells the two apart. There Pr is trivalent, with its 4f electrons held in the core, so their levels are left out of the gap.", "check_against_measurements": "This method missed its check: for six elements, differences between mean shifts were 0.32 V off, where 0.25 was allowed and predicting no change gives 0.44. That supports a large change's direction, and not its size. The other quantities are unchecked. No measured shift was compared for Pr.", "limits": "There is no silicon channel, gate metal or fixed charge, and the layer was put at the interface by hand. The potentials have no explicit long-range electrostatics. PET-MAD's energies favour large dipoles more than r²SCAN's do, so it probably exaggerates differences between layers. The slab's free faces can set its gap. The melt's height is fixed by an assumed volume for each oxide, which the added thickness mostly repeats.", "note": "This is one small glass. Its step scatters from glass to glass by 0.6 to 1.2 V, depending on the layer, so only the mean of many is a prediction. A state's shares are as our DFT code divides it among the atoms, and another division would give other shares.", "caution": "Some of these results are doubtful; see the notes after them.", "zero_of_the_shifts": "The blank only adds HfO₂ to HfO₂, which should shift nothing, yet its vacuum step lies 0.26 ± 0.05 V from that of the stack with no layer, for an unknown cause. So the zero of these shifts is unsure by about that much, and those from the blank were mostly more negative than the measured ones.", "threshold_shift_of_all_cells_V": {"mean": -0.665, "standard_error": 0.074, "cells": 126, "mean_from_the_stack_with_no_layer": -0.4}, "r2SCAN": {"vacuum_step_hafnia_less_silica_eV": -1.469, "slab_gap_eV": 4.092, "highest_filled_state_shares": {"Si": 0.0, "O": 0.94, "Hf": 0.02, "La": 0.02, "Pr": 0.02}, "lowest_empty_state_shares": {"Si": 0.0, "O": 0.45, "Hf": 0.52, "La": 0.03, "Pr": 0.01}, "threshold_shift_V": 0.077, "largest_force_left_eV_per_angstrom": 0.1, "dopants": {"La": {"effective_coordination_number": 5.33, "oxygen_bond_angstrom": 2.445, "share_of_its_oxygens_on_Si": 0.45, "share_of_its_oxygens_on_Hf": 0.6}, "Pr": {"effective_coordination_number": 6.24, "oxygen_bond_angstrom": 2.476, "share_of_its_oxygens_on_Si": 0.3, "share_of_its_oxygens_on_Hf": 0.65}}, "Si_O_Si_bridges": 43, "oxygens_on_one_Si": 10, "O_O_bonds": 0}, "structure_from_the_learned_potentials": {"cell_angstrom": [10.5, 10.5, 29.0], "elements": "Si O O O O O O O O O Si Si O Si O O O O O Si O O Si Si Si O O Si O O O O O Si Si Si Si O O O Si O Si O O Si O Si O O O O O O O Si Si O O Si O Si Si O O Si O O O O O Si Hf Hf O Hf Hf O O O Hf O Hf O O O O O O O O O O O Hf Hf O O O O O O O O O O O Hf O O O Hf O Hf Hf O Hf O O Hf O Hf Hf O O Hf O O Hf O O Hf Hf O Hf O O O Hf O Hf O O Hf O O La O Pr O O La O O La O O Pr La Pr O O O Pr", "tags": "01001000000011111010000110011010001111010101011010101011001001100001111011121212221222222221112211222112122112121211121212221112211121211112122111111111111111111111", "positions_angstrom": [[1.001, 0.464, 6.003], [0.614, 9.078, 9.642], [0.733, 9.462, 5.377], [10.414, 1.648, 5.662], [0.714, 6.401, 9.519], [9.079, 9.995, 8.34], [3.467, 5.588, 7.215], [7.79, 6.24, 5.015], [2.524, 7.428, 5.39], [0.857, 7.606, 7.328], [3.625, 1.691, 6.467], [9.263, 5.832, 5.598], [8.168, 0.69, 11.989], [0.422, 8.476, 13.365], [0.423, 1.844, 19.063], [9.261, 5.328, 11.98], [5.53, 5.392, 13.629], [1.061, 4.887, 7.565], [3.278, 1.1, 13.708], [0.24, 6.236, 7.958], [2.949, 3.075, 6.954], [9.174, 3.035, 7.695], [0.988, 7.881, 5.726], [9.026, 3.879, 12.752], [4.024, 3.343, 10.418], [4.939, 6.402, 5.067], [7.831, 2.153, 5.637], [3.439, 2.622, 13.206], [9.114, 7.283, 10.211], [4.55, 7.909, 7.147], [5.121, 4.3, 11.182], [6.599, 3.22, 7.695], [0.977, 0.293, 7.609], [2.572, 4.368, 7.828], [8.99, 1.612, 10.922], [0.044, 10.389, 8.891], [8.434, 5.879, 10.684], [7.212, 9.043, 10.211], [10.41, 6.859, 5.005], [5.466, 8.27, 12.043], [3.802, 6.824, 6.182], [7.922, 2.275, 9.865], [9.294, 2.764, 6.071], [8.136, 4.811, 9.493], [5.089, 1.95, 5.799], [6.233, 7.798, 10.738], [3.052, 4.099, 9.36], [7.906, 3.385, 8.672], [9.71, 2.78, 11.78], [3.947, 0.714, 7.7], [6.576, 9.592, 14.087], [9.305, 6.053, 7.222], [10.234, 0.984, 10.048], [6.349, 5.993, 7.177], [3.065, 2.781, 11.624], [5.818, 4.133, 12.678], [7.565, 9.588, 8.671], [6.233, 4.165, 5.24], [0.636, 7.827, 11.877], [6.339, 5.727, 5.57], [6.504, 0.295, 8.445], [4.962, 0.66, 8.973], [0.187, 7.704, 10.35], [2.498, 0.951, 5.555], [7.126, 8.416, 7.652], [6.422, 2.822, 6.108], [9.533, 4.225, 5.346], [7.082, 6.501, 11.347], [5.534, 7.169, 9.433], [4.884, 2.155, 9.711], [4.609, 10.165, 10.164], [5.906, 7.376, 7.882], [1.844, 3.028, 19.866], [8.997, 2.978, 19.76], [0.12, 4.118, 20.35], [8.847, 6.97, 23.566], [2.221, 0.003, 15.148], [1.843, 8.224, 21.982], [8.488, 1.186, 18.998], [1.846, 0.25, 22.176], [3.596, 9.636, 22.465], [5.346, 8.224, 21.984], [5.172, 3.138, 19.831], [0.099, 5.82, 23.989], [3.596, 3.014, 23.937], [8.846, 5.498, 22.18], [0.096, 8.26, 23.938], [5.344, 2.974, 21.98], [7.092, 3.012, 23.936], [7.095, 8.263, 23.941], [3.597, 0.573, 23.99], [1.317, 7.003, 18.591], [3.486, 4.264, 20.409], [9.386, 1.393, 16.466], [3.596, 4.385, 22.465], [0.096, 9.635, 22.468], [0.583, 9.74, 16.189], [6.456, 3.256, 16.276], [0.096, 3.012, 23.934], [7.095, 0.573, 23.995], [1.846, 2.975, 21.98], [4.899, 4.362, 18.329], [6.056, 7.522, 15.846], [3.597, 5.823, 23.992], [2.186, 3.803, 18.03], [8.845, 8.225, 21.984], [5.348, 0.249, 22.176], [7.45, 1.839, 17.322], [7.024, 9.49, 20.363], [5.345, 5.499, 22.177], [7.203, 7.111, 19.285], [7.095, 9.635, 22.47], [0.074, 9.192, 20.328], [1.847, 6.97, 23.564], [5.429, 8.083, 19.794], [3.464, 1.762, 19.769], [5.462, 9.401, 15.894], [8.845, 0.248, 22.181], [5.243, 9.162, 18.094], [5.346, 1.72, 23.564], [7.108, 3.797, 20.254], [8.846, 1.721, 23.565], [5.345, 6.97, 23.566], [7.094, 5.824, 23.99], [3.769, 9.452, 20.313], [3.963, 0.22, 18.573], [7.003, 0.261, 16.242], [0.096, 0.573, 23.991], [1.847, 1.722, 23.563], [1.694, 1.747, 16.033], [8.678, 3.693, 17.914], [1.933, 8.428, 19.789], [7.094, 4.386, 22.465], [4.174, 5.653, 16.439], [0.097, 4.386, 22.464], [1.99, 9.983, 18.475], [3.994, 0.5, 16.56], [5.647, 1.64, 18.484], [2.937, 5.663, 18.008], [1.849, 5.5, 22.173], [10.412, 0.255, 17.849], [3.592, 8.264, 23.935], [8.845, 2.974, 21.981], [8.606, 8.509, 19.816], [1.208, 7.477, 14.346], [2.944, 3.77, 14.224], [5.654, 0.112, 12.128], [3.78, 7.023, 19.383], [6.826, 5.474, 17.195], [9.272, 9.054, 18.034], [5.126, 2.725, 13.233], [10.481, 7.385, 16.434], [9.594, 3.71, 14.22], [3.63, 8.939, 15.061], [0.283, 3.54, 16.213], [0.901, 10.018, 13.557], [7.391, 3.745, 12.645], [3.323, 6.413, 14.54], [8.747, 0.206, 14.412], [7.277, 7.156, 13.94], [8.546, 6.246, 15.838], [1.609, 5.698, 16.329], [9.336, 8.48, 13.83], [4.156, 2.994, 16.311]]}, "structure_after_r2SCAN": {"cell_angstrom": [10.5, 10.5, 29.0], "elements": "Si O O O O O O O O O Si Si O Si O O O O O Si O O Si Si Si O O Si O O O O O Si Si Si Si O O O Si O Si O O Si O Si O O O O O O O Si Si O O Si O Si Si O O Si O O O O O Si Hf Hf O Hf Hf O O O Hf O Hf O O O O O O O O O O O Hf Hf O O O O O O O O O O O Hf O O O Hf O Hf Hf O Hf O O Hf O Hf Hf O O Hf O O Hf O O Hf Hf O Hf O O O Hf O Hf O O Hf O O La O Pr O O La O O La O O Pr La Pr O O O Pr", "tags": "01001000000011111010000110011010001111010101011010101011001001100001111011121212221222222221112211222112122112121211121212221112211121211112122111111111111111111111", "positions_angstrom": [[1.001, 0.464, 6.003], [0.653, 9.09, 9.608], [0.733, 9.462, 5.377], [10.414, 1.648, 5.662], [0.752, 6.386, 9.503], [9.079, 9.995, 8.34], [3.467, 5.588, 7.215], [7.79, 6.24, 5.015], [2.524, 7.428, 5.39], [0.857, 7.606, 7.328], [3.625, 1.691, 6.467], [9.263, 5.832, 5.598], [8.239, 0.749, 11.984], [0.539, 8.476, 13.262], [0.481, 1.816, 18.839], [9.362, 5.407, 11.897], [5.609, 5.414, 13.53], [1.061, 4.887, 7.565], [3.444, 1.073, 13.578], [0.24, 6.236, 7.958], [2.949, 3.075, 6.954], [9.174, 3.035, 7.695], [0.988, 7.881, 5.726], [9.128, 3.944, 12.637], [4.08, 3.369, 10.362], [4.939, 6.402, 5.067], [7.831, 2.153, 5.637], [3.573, 2.617, 13.116], [9.142, 7.315, 10.088], [4.55, 7.909, 7.147], [5.194, 4.335, 11.087], [6.599, 3.22, 7.695], [0.977, 0.293, 7.609], [2.572, 4.368, 7.828], [9.029, 1.649, 10.884], [0.048, 10.39, 8.881], [8.483, 5.918, 10.617], [7.195, 9.044, 10.212], [10.41, 6.859, 5.005], [5.404, 8.206, 12.008], [3.802, 6.824, 6.182], [7.92, 2.27, 9.851], [9.294, 2.764, 6.071], [8.143, 4.82, 9.47], [5.089, 1.95, 5.799], [6.227, 7.785, 10.725], [3.07, 4.125, 9.349], [7.906, 3.385, 8.672], [9.787, 2.863, 11.638], [3.947, 0.714, 7.7], [6.711, 9.494, 13.966], [9.305, 6.053, 7.222], [10.257, 0.991, 10.024], [6.349, 5.993, 7.177], [3.128, 2.802, 11.566], [5.912, 4.164, 12.57], [7.565, 9.588, 8.671], [6.233, 4.165, 5.24], [0.69, 7.793, 11.801], [6.339, 5.727, 5.57], [6.504, 0.295, 8.445], [4.969, 0.67, 8.963], [0.223, 7.708, 10.287], [2.498, 0.951, 5.555], [7.126, 8.416, 7.652], [6.422, 2.822, 6.108], [9.533, 4.225, 5.346], [7.148, 6.534, 11.318], [5.539, 7.145, 9.426], [4.914, 2.176, 9.656], [4.597, 10.183, 10.152], [5.906, 7.376, 7.882], [1.902, 2.968, 19.677], [9.05, 2.929, 19.577], [0.184, 4.06, 20.166], [8.9, 6.863, 23.379], [2.314, -0.021, 15.003], [1.896, 8.117, 21.794], [8.539, 1.146, 18.822], [1.899, 0.142, 21.989], [3.648, 9.529, 22.278], [5.398, 8.117, 21.796], [5.231, 3.075, 19.652], [0.152, 5.713, 23.802], [3.648, 2.906, 23.749], [8.899, 5.39, 21.993], [0.149, 8.153, 23.751], [5.397, 2.866, 21.793], [7.145, 2.905, 23.749], [7.148, 8.155, 23.754], [3.65, 0.466, 23.803], [1.349, 6.948, 18.422], [3.526, 4.201, 20.228], [9.452, 1.372, 16.313], [3.649, 4.278, 22.278], [0.149, 9.528, 22.281], [0.644, 9.74, 16.032], [6.503, 3.233, 16.099], [0.149, 2.904, 23.747], [7.148, 0.466, 23.808], [1.899, 2.868, 21.793], [4.96, 4.308, 18.179], [6.139, 7.48, 15.736], [3.649, 5.715, 23.805], [2.283, 3.738, 17.842], [8.898, 8.117, 21.796], [5.401, 0.142, 21.989], [7.494, 1.835, 17.142], [7.1, 9.376, 20.173], [5.398, 5.392, 21.99], [7.213, 7.01, 19.06], [7.148, 9.528, 22.283], [0.119, 9.119, 20.144], [1.9, 6.862, 23.376], [5.478, 8.017, 19.608], [3.513, 1.703, 19.59], [5.564, 9.348, 15.768], [8.898, 0.141, 21.994], [5.312, 9.13, 17.93], [5.399, 1.613, 23.376], [7.158, 3.728, 20.095], [8.898, 1.613, 23.378], [5.398, 6.863, 23.379], [7.147, 5.716, 23.803], [3.826, 9.385, 20.134], [4.008, 0.164, 18.406], [7.048, 0.27, 16.062], [0.149, 0.465, 23.803], [1.9, 1.614, 23.376], [1.796, 1.748, 15.788], [8.704, 3.677, 17.762], [1.977, 8.369, 19.603], [7.147, 4.279, 22.278], [4.29, 5.641, 16.33], [0.15, 4.278, 22.277], [2.038, 9.927, 18.304], [4.029, 0.466, 16.41], [5.696, 1.604, 18.296], [2.99, 5.624, 17.834], [1.901, 5.392, 21.986], [10.433, 0.191, 17.701], [3.645, 8.156, 23.748], [8.898, 2.867, 21.794], [8.655, 8.366, 19.622], [1.385, 7.522, 14.234], [3.105, 3.765, 14.142], [5.598, 0.05, 12.137], [3.826, 6.985, 19.189], [6.833, 5.447, 16.99], [9.302, 8.984, 17.861], [5.255, 2.728, 13.094], [10.542, 7.346, 16.239], [9.706, 3.737, 14.092], [3.768, 8.918, 14.88], [0.357, 3.502, 16.086], [0.995, 10.028, 13.4], [7.493, 3.837, 12.535], [3.463, 6.41, 14.41], [8.852, 0.17, 14.278], [7.396, 7.148, 13.831], [8.631, 6.219, 15.67], [1.71, 5.661, 16.153], [9.471, 8.43, 13.775], [4.189, 2.96, 16.212]]}, "notes_on_the_results": {"known_limit": "Where our DFT code holds a lanthanide's 4f shell in the core, it uses pslibrary's PAW files with an added f projector. That projector was set by agreement with VASP, so a repeat in VASP isn't wholly independent. "}, "run_times": ["melt and quench of 2 cells with the learned potential PET-MAD, 64 runs (164 atoms): 2,612 to 6,873 s each on 4 vCPUs (AMD EPYC, Intel Xeon).", "r²SCAN relaxation in our DFT code, 126 runs (164 atoms): 172 to 1,145 s each on 16 vCPUs (AMD EPYC, Intel Xeon).", "HSE06 single point in our DFT code, 4 runs (164 atoms): 485 to 807 s each on 16 vCPUs (AMD EPYC, Intel Xeon)."]}